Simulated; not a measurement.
{"formula": "Ag2Au2Sb", "space_group": "P4/mbm", "property": "plasma frequency and Fermi velocity", "method": {"name": "r²SCAN", "program": "The DFT code and BoltzTraP2 26.3.1", "known_error": "In our tests on 28 metals, its plasma frequencies missed the measured ones by 13% in the median and were mostly too high, most of all in the magnets Fe and FeSn, at 1.7 and 2.6 times the measured."}, "notes": ["BoltzTraP2 interpolated the bands from 1746 irreducible k-points. The sums over the Fermi surface are at 300 K, without spin–orbit coupling. The plasma frequency is Drude's, unscreened. All electrons are taken to have one mean free path λ, which isn't calculated. Correlations that make electrons heavier are left out."], "caution": "The crystal's structure or ground state is in some doubt; see the notes after the results.", "structure": {"cell": {"a": 8.056, "c": 3.049}, "sites": [["Ag", "4g", 0.1249, 0.6249, 0], ["Au", "4h", 0.3287, 0.8287, 0.5], ["Sb", "2b", 0, 0, 0.5]], "relaxed_in": "r²SCAN", "starting_structure": "a calculated one from the Alexandria database"}, "values": {"plasma_frequency_eV": 6.95, "rms_fermi_velocity_1e5_m_per_s": 10.9, "resistivity_times_mean_free_path_1e-16_ohm_m2": 11.7, "lowest_plasma_frequency_eV": 6.61, "highest_plasma_frequency_eV": 7.57, "resistivity_times_mean_free_path_along_best_axis_1e-16_ohm_m2": 9.68, "resistivity_times_mean_free_path_along_worst_axis_1e-16_ohm_m2": 13.1}, "ground_state": {"method": "r²SCAN", "program": "dft", "energy_above_hull_meV_per_atom": 98, "magnetic_order": "none"}, "notes_on_the_results": {"notes": ["The plasma frequency is 6.61 eV in the ab plane and 7.57 along c, with a root mean square of 6.95. On their own k-mesh, these sums have 0.31 states per eV and atom at the Fermi level.", "The resistivity times λ is 13.1 × 10⁻¹⁶ Ω m² in the ab plane and 9.68 along c, with a harmonic mean of 11.7.", "The remaining notes are on the crystal's structure and ground state.", "The crystal's relaxation moved far from the starting structure."]}, "run_times": {"this_property": ["r²SCAN single point with band energies (10 atoms, 224 k-points, bands at 54 k-points): 38 s on 4 vCPUs (Intel Xeon).", "r²SCAN single point with band energies, 10 runs (10 atoms, 224 k-points): from 9 s to 41 s (both of those: bands at 320 k-points) on 16 vCPUs, summing to 3.0 min.", "BoltzTraP2, band interpolation and Boltzmann transport, 5 runs (10 atoms): from 11 s (6 bands, 120 irreducible k-points) to 36 s (6 bands, 1,746 irreducible k-points) on 4 vCPUs (AMD EPYC), summing to 91 s.", "Together these used 56 vCPU-minutes."]}}